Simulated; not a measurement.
{"formula": "BeS0.892Se0.108", "space_group": "F-43m", "property": "random alloy", "of": {"alloy": "BeS1-xSex", "x": 0.108}, "method": {"name": "r²SCAN on a special quasirandom cell of 130 atoms, at 0 K and without the entropy of mixing; the gap is HSE06's without spin–orbit coupling, self-consistent on one k-point, plus what a dense mesh adds in the end members, and with degenerate band edges averaged", "program": "The DFT code, and icet 4.0 for the arrangement", "known_error": "In our tests on 14 alloys of tetrahedral semiconductors, the gap (with spin–orbit coupling, where that was calculated) was on average 0.2 eV narrower than the measured one (mostly at low temperature); outside the nitrides the bowing was on average 0.1 eV off, and usually too small; and six alloys' interaction parameters lay on average 0.03 eV from those fitted to phase diagrams, usually above."}, "notes": ["The distances are means over each shared site's 4 nearest atoms.", "The formation energy is relative to hcp Be, orthorhombic S₈ and trigonal Se.", "Our list of phases has no other structure of this formula, so none was compared."], "values": {"band_gap_eV": 3.95, "band_gap_with_spin_orbit_eV": 3.9, "gap_type": "indirect", "valence_top_at": "Γ", "conduction_bottom_at": "X", "bowing_at_this_x_eV": 0.77, "bowing_with_spin_orbit_eV": 0.9, "end_members_gaps_in_this_structure_eV": {"BeS": 4.09, "BeSe": 3.49}, "mixing_energy_meV_per_atom": 5.4, "interaction_parameter_eV_per_shared_site": 0.111, "formation_energy_eV_per_atom": -1.186, "density_g_per_cm3": 2.6, "volume_Å3_per_atom": 14.71, "volume_above_vegards_law_percent": 0.0, "mean_nearest_neighbour_distances_Å": {"Be–S": 2.11, "Be–Se": 2.2}}, "structure": {"cell": {"a": 4.9}, "sites": [["Be", "4a", 0, 0, 0], [{"S": 0.892, "Se": 0.108}, "4c", 0.25, 0.25, 0.25]], "relaxed_in": "r²SCAN", "starting_structure": "one between the relaxed BeS and BeSe, both begun in the structure of BeS, which is a measured one from the Crystallography Open Database"}, "ground_state": {"method": "r²SCAN", "program": "dft", "energy_above_hull_meV_per_atom": 5}, "notes_on_the_results": {"notes": ["The gap with spin–orbit coupling is HSE06's, less the 0.05 eV that the coupling takes from r²SCAN's gap in this cell.", "The structure is the supercell's average, in BeS's symmetry, and the atoms lie up to 0.10 Å from its sites. A learned potential took the relaxation's first steps, and DFT finished it."]}, "run_times": {"this_property": ["r²SCAN single point, 6 runs (2 atoms): from 3 s (10×10×10 k-mesh) to 8 s (520 k-points) on 4 vCPUs, summing to 31 s.", "r²SCAN relaxation, 2 runs (2 atoms, 7×7×7 k-mesh): 3 s (2 steps) and 5 s (4 steps) on 4 vCPUs.", "r²SCAN relaxation (130 atoms, 2×2×2 k-mesh, 3 steps): 53 s on 16 vCPUs (AMD EPYC).", "r²SCAN single point with band energies, 9 runs (2 atoms): from 3 s (7×7×7 k-mesh, bands at 13 k-points) to 6 s (7×7×7 k-mesh, bands at 11 k-points) on 4 vCPUs, summing to 36 s.", "r²SCAN single point with band energies (130 atoms, 1 k-point, bands at 4 k-points): 19 s on 16 vCPUs (AMD EPYC).", "The learned potential PET-MAD, first guess at the structure, which DFT may not use (2 atoms): 12 s on 4 vCPUs (AMD EPYC).", "The learned potential PET-MAD, relaxations of the shaken end members, with the choice of their supercell (130 atoms): 83 s on 4 vCPUs (AMD EPYC).", "HSE06 single point with band energies, 4 runs (2 atoms, bands at 2 k-points): from 5 s (6×6×6 k-mesh) to 9 s (65 k-points) on 16 vCPUs, summing to 25 s.", "icet and the learned potential PET-MAD, search for a special quasirandom structure, and its relaxation to start DFT from (130 atoms): 63 s on 4 vCPUs (AMD EPYC).", "r²SCAN+SOC single point with band energies, 2 runs (2 atoms, 65 k-points, bands at 2 k-points): 4 to 5 s each on 4 vCPUs (AMD EPYC).", "r²SCAN+SOC single point with band energies (130 atoms, 1 k-point, bands at 2 k-points): 59 s on 16 vCPUs (AMD EPYC).", "HSE06 single point with unfolded bands (130 atoms, 1 k-point, bands at 2 k-points): 6.9 min on 16 vCPUs (AMD EPYC).", "Together these used 2.8 vCPU-hours.", "Its runs, timed or not, include those on its pure end members."]}}